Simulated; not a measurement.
{"formula": "Ag3Bi", "space_group": "P6_3/mmc", "property": "plasma frequency and Fermi velocity", "method": {"name": "r²SCAN", "program": "The DFT code and BoltzTraP2 26.3.1", "known_error": "In our tests on 28 metals, its plasma frequencies missed the measured ones by 13% in the median and were mostly too high, most of all in the magnets Fe and FeSn, at 1.7 and 2.6 times the measured."}, "notes": ["BoltzTraP2 interpolated the bands from 672 irreducible k-points. The sums over the Fermi surface are at 300 K, without spin–orbit coupling. The plasma frequency is Drude's, unscreened. All electrons are taken to have one mean free path λ, which isn't calculated. Correlations that make electrons heavier are left out."], "structure": {"cell": {"a": 6.264, "c": 4.835}, "sites": [["Ag", "6h", 0.8447, 0.6894, 0.25], ["Bi", "2c", "1/3", "2/3", 0.25]], "relaxed_in": "r²SCAN", "starting_structure": "a calculated one from the Alexandria database"}, "values": {"plasma_frequency_eV": 5.13, "rms_fermi_velocity_1e5_m_per_s": 8.58, "resistivity_times_mean_free_path_1e-16_ohm_m2": 17.1, "lowest_plasma_frequency_eV": 5.04, "highest_plasma_frequency_eV": 5.32, "resistivity_times_mean_free_path_along_best_axis_1e-16_ohm_m2": 16.9, "resistivity_times_mean_free_path_along_worst_axis_1e-16_ohm_m2": 17.2}, "ground_state": {"method": "r²SCAN", "program": "dft", "energy_above_hull_meV_per_atom": 81, "magnetic_order": "none"}, "notes_on_the_results": {"notes": ["The plasma frequency is 5.04 eV in the ab plane and 5.32 along c, with a root mean square of 5.13. On their own k-mesh, these sums have 0.28 states per eV and atom at the Fermi level.", "The resistivity times λ is 17.2 × 10⁻¹⁶ Ω m² in the ab plane and 16.9 along c, with a harmonic mean of 17.1."]}, "run_times": {"this_property": ["r²SCAN single point with band energies, 2 runs (8 atoms, 392 k-points): 15 s (bands at 60 k-points) and 24 s (bands at 128 k-points) on 4 vCPUs (AMD EPYC).", "r²SCAN single point with band energies, 5 runs (8 atoms, 392 k-points): from 7 s (bands at 270 k-points) to 18 s (bands at 320 k-points) on 16 vCPUs, summing to 73 s.", "BoltzTraP2, band interpolation and Boltzmann transport, 4 runs (8 atoms, 5 bands): from 8 s (60 irreducible k-points) to 13 s (672 irreducible k-points) on 4 vCPUs (AMD EPYC), summing to 43 s.", "Together these used 25 vCPU-minutes."]}}